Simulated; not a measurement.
{"formula": "Sr4V2O4(Se2O5)(SeO3)4", "space_group": "Fdd2", "property": "the band gap in LAK, TASK, mTASK or HLE17, semilocal stand-ins for a hybrid", "method": {"name": "a meta-GGA made for gaps, starting from the crystal as relaxed in r²SCAN", "program": "VASP 6.6.1", "settings": {"functional": "HLE17"}, "run_in": "HLE17", "in_general": "Each meta-GGA is self-consistent on the ground state's structure and magnetic order, without spin–orbit coupling. Against measured gaps, our mean signed errors for s–p semiconductors and for insulators over 4.5 eV were: TASK +0.1 and −0.5 eV, mTASK +0.4 and +0.5, LAK −0.2 and −2.4, HLE17 −0.3 and −1.7, and r²SCAN −0.6 and −2.5. All were low for oxides with empty d shells, and TASK averaged −0.7 in oxides and fluorides. VASP gives the levels, and our own scripts find the band edges. Any check in GPAW calls Libxc through a wrapper of our own for LAK and HLE17, and makes some of its PAW files afresh.", "caveats": ["HLE17's authors scaled its exchange and correlation empirically, partly to match semiconductors' measured band gaps, and this crystal may have been among those used."]}, "values": {"band_gap_in_HLE17_in_eV": 2.8, "excess_of_the_least_direct_gap_over_the_band_gap_in_HLE17_in_eV": 0}, "structure": {"cell": {"a": 12.15, "b": 25.342, "c": 12.896}, "sites": [["Sr", "16b", 0.1076, 0.2142, 0], ["Sr", "16b", 0.1209, 0.3775, 0.9769], ["V", "16b", 0.1072, 0.1303, 0.2554], ["Se", "16b", 0.0992, 0.0617, 0.9579], ["Se", "16b", 0.1082, 0.4497, 0.7235], ["Se", "16b", 0.1233, 0.0235, 0.507], ["O", "8a", 0, 0, 0.44], ["O", "16b", 0.0156, 0.4236, 0.5312], ["O", "16b", 0.0339, 0.4056, 0.7978], ["O", "16b", 0.0388, 0.2131, 0.5551], ["O", "16b", 0.0474, 0.0524, 0.8367], ["O", "16b", 0.0585, 0.165, 0.1596], ["O", "16b", 0.0696, 0.0504, 0.6146], ["O", "16b", 0.0703, 0.1546, 0.3978], ["O", "16b", 0.0768, 0.2166, 0.802], ["O", "16b", 0.0808, 0.3279, 0.46], ["O", "16b", 0.0871, 0.3706, 0.1891]], "relaxed_in": "r²SCAN", "starting_structure": "a measured one from the Crystallography Open Database"}, "notes_on_the_results": {"notes": ["Band gap in HLE17, by VASP, on the structure that r²SCAN gave: 2.80 eV, direct, at Γ.", "Band gap in r²SCAN itself, by our DFT code in the ground state: 3.00 eV, direct, at Γ."]}, "run_times": {"this_calculation": ["VASP, HLE17 ground state and band-edge search (66 atoms, 9 k-points): 2.4 h on 16 vCPUs (AMD EPYC)."]}}